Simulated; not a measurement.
{"material": "amorphous SiO₂/largely crystalline HfO₂ with an oxide layer of 50% Pr and 50% W", "family": "dipole layers between amorphous silica and largely crystalline hafnia", "design": {"dopant": "Pr", "codopant": "W", "share": 50}, "added_cations_1e14_per_cm2": {"Pr": 3.63, "W": 3.63}, "method": "Learned potentials made this structure. NEP89 quenched the two films, and PET-MAD relaxed them, and then, with every mass set to 25 u, melted the middle of the stack at 5000 K, held it at 3200 K for 4.5 ps, cooled it to 1400 K in 9 ps and then to 100 K, and relaxed it. r²SCAN in our DFT code at 500 eV (PAW, Γ point, dipole correction) then relaxed it for up to 12 steps, towards 0.12 eV/Å. Atoms tagged 0 stayed where the potentials put them, and those tagged 2 moved as one body. The undoped stacks' and crystalline oxides' values were calculated beforehand in our DFT code, with the same PAW files. A threshold shift is the vacuum step of a blank, which is the same stack with a layer of HfO₂, less this stack's. The learned potential is poor for open 4f shells, so it melted La in place of Pr, and only the DFT relaxation tells the two apart. There Pr is trivalent, with its 4f electrons held in the core, so their levels are left out of the gap.", "check_against_measurements": "This method missed its check: for six elements, differences between mean shifts were 0.32 V off, where 0.25 was allowed and predicting no change gives 0.44. That supports a large change's direction, and not its size. The other quantities are unchecked. No measured shift was compared for Pr. No measured shift was compared for W.", "limits": "There is no silicon channel, gate metal or fixed charge, and the layer was put at the interface by hand. The potentials have no explicit long-range electrostatics. PET-MAD's energies favour large dipoles more than r²SCAN's do, so it probably exaggerates differences between layers. The slab's free faces can set its gap. The melt's height is fixed by an assumed volume for each oxide, which the added thickness mostly repeats.", "note": "This is one small glass. Its step scatters from glass to glass by 0.6 to 1.2 V, depending on the layer, so only the mean of many is a prediction. A state's shares are as our DFT code divides it among the atoms, and another division would give other shares.", "caution": "Some of these results are doubtful; see the notes after them.", "zero_of_the_shifts": "The blank only adds HfO₂ to HfO₂, which should shift nothing, yet its vacuum step lies 0.26 ± 0.05 V from that of the stack with no layer, for an unknown cause. So the zero of these shifts is unsure by about that much, and those from the blank were mostly more negative than the measured ones.", "threshold_shift_of_all_cells_V": {"mean": -0.408, "standard_error": 0.081, "cells": 127, "mean_from_the_stack_with_no_layer": -0.145}, "r2SCAN": {"vacuum_step_hafnia_less_silica_eV": -1.709, "slab_gap_eV": 3.603, "highest_filled_state_shares": {"Si": 0.03, "O": 0.95, "Hf": 0.0, "W": 0.0, "Pr": 0.02}, "lowest_empty_state_shares": {"Si": 0.0, "O": 0.39, "Hf": 0.06, "W": 0.53, "Pr": 0.01}, "threshold_shift_V": -0.313, "largest_force_left_eV_per_angstrom": 0.096, "dopants": {"Pr": {"effective_coordination_number": 5.5, "oxygen_bond_angstrom": 2.432, "share_of_its_oxygens_on_Si": 0.4, "share_of_its_oxygens_on_Hf": 0.2}, "W": {"effective_coordination_number": 4.25, "oxygen_bond_angstrom": 1.816, "share_of_its_oxygens_on_Si": 0.12, "share_of_its_oxygens_on_Hf": 0.35}}, "Si_O_Si_bridges": 44, "oxygens_on_one_Si": 8, "O_O_bonds": 0}, "structure_from_the_learned_potentials": {"cell_angstrom": [10.5, 10.5, 30.0], "elements": "Si O Si O Si O Si Si O O O Si O Si O O O Si O O O O Si O Si O O O O Si O O O O O O Si Si Si Si Si O O O O O Si O O O O O O O O O Si O O O Si Si O O O Si O Si O O Si Si O O Hf Hf O O Hf O Hf O O O O Hf Hf O Hf O Hf O O Hf O O O O O Hf O Hf O O O O Hf O O O O Hf O O Hf O O Hf Hf O O Hf O Hf Hf O Hf O O O Hf O O O Hf O O O O O O Hf Hf O O O W O O O O O O W O O W W Pr O O Pr O Pr Pr O O O O O", "tags": "01010000111111011111110110011001001011101000011110000010000101001101001012122112212112211222111221112121111122121111221112221212122122122212122211111111111111111111111111", "positions_angstrom": [[3.743, 9.258, 7.201], [5.105, 3.658, 10.778], [0.996, 9.025, 6.36], [3.379, 1.808, 10.844], [5.669, 6.847, 7.367], [3.729, 0.395, 7.415], [1.188, 6.043, 6.04], [9.689, 3.949, 5.809], [9.372, 9.352, 12.415], [1.681, 8.148, 12.925], [9.726, 4.093, 12.512], [8.733, 1.372, 9.25], [1.152, 8.256, 10.369], [1.721, 4.582, 10.685], [6.398, 7.084, 8.792], [10.126, 6.892, 11.914], [3.044, 5.32, 15.493], [10.24, 4.284, 14.103], [0.309, 4.65, 9.865], [9.088, 0.162, 10.258], [5.401, 5.069, 12.904], [1.908, 3.672, 11.982], [3.985, 4.706, 6.162], [9.042, 1.492, 12.585], [2.331, 0.617, 11.188], [5.349, 4.508, 5.236], [6.988, 3.467, 7.07], [8.817, 2.688, 10.244], [3.113, 10.241, 12.322], [10.188, 5.199, 8.475], [9.614, 4.097, 7.436], [0.805, 0.727, 11.807], [8.946, 6.193, 8.759], [3.477, 3.138, 6.4], [2.087, 6.068, 11.277], [4.702, 2.614, 8.482], [6.176, 4.484, 11.628], [8.802, 7.826, 12.119], [3.971, 2.997, 9.877], [4.295, 1.884, 7.097], [8.747, 2.971, 11.869], [2.595, 9.152, 6.052], [4.532, 5.652, 7.412], [8.241, 4.316, 5.104], [0.747, 9.041, 7.97], [2.791, 4.057, 9.56], [1.146, 7.314, 11.665], [8.063, 7.839, 10.661], [0.085, 5.839, 14.474], [8.18, 1.117, 6.065], [0.695, 7.567, 5.693], [9.844, 1.242, 8.075], [0.072, 10.287, 5.872], [0.232, 5.026, 5.223], [2.04, 0.061, 9.714], [2.716, 5.594, 5.637], [6.854, 4.629, 5.918], [5.634, 1.477, 6.285], [7.288, 1.22, 8.476], [7.246, 3.41, 12.271], [9.772, 1.103, 6.423], [9.738, 0.25, 11.732], [5.046, 8.304, 6.865], [3.22, 8.6, 8.594], [7.094, 5.403, 10.648], [7.653, 6.609, 9.701], [6.85, 6.189, 6.428], [1.786, 9.074, 9.178], [0.929, 5.877, 7.651], [10.278, 2.436, 5.625], [2.534, 9.352, 13.581], [7.044, 1.832, 6.98], [9.447, 1.22, 21.22], [3.048, 2.996, 22.884], [5.338, 0.99, 19.473], [1.799, 6.488, 24.47], [5.902, 4.743, 24.894], [6.61, 6.575, 19.182], [2.718, 9.96, 20.798], [0.652, 4.739, 24.896], [1.8, 2.991, 24.47], [4.178, 1.091, 21.228], [8.297, 2.99, 22.884], [7.01, 1.44, 20.544], [9.731, 2.998, 19.257], [9.711, 8.239, 23.366], [7.049, 2.991, 24.471], [1.606, 8.247, 21.078], [3.006, 2.954, 20.737], [0.655, 8.239, 24.89], [4.462, 8.243, 23.366], [5.576, 9.992, 23.08], [4.189, 4.789, 21.217], [5.39, 4.893, 19.421], [2.295, 2.838, 18.642], [0.654, 1.241, 24.893], [8.296, 6.494, 22.883], [9.372, 8.232, 21.188], [0.939, 3.238, 14.419], [5.424, 8.2, 19.636], [3.095, 4.744, 24.842], [8.0, 6.461, 20.741], [0.325, 6.487, 23.08], [6.83, 3.735, 18.021], [1.391, 6.578, 19.261], [4.16, 8.303, 21.248], [8.026, 9.991, 20.74], [9.374, 6.458, 19.263], [0.327, 2.991, 23.08], [3.046, 9.99, 22.882], [9.822, 8.738, 14.952], [9.712, 4.739, 23.367], [9.488, 4.772, 21.21], [1.693, 4.56, 20.691], [0.174, 1.102, 19.271], [1.404, 9.853, 19.172], [8.346, 1.244, 24.842], [1.798, 9.989, 24.467], [0.139, 8.196, 19.537], [1.677, 1.336, 20.701], [6.587, 9.856, 19.214], [9.712, 1.242, 23.366], [5.904, 1.241, 24.895], [7.048, 6.492, 24.469], [8.329, 3.003, 20.799], [3.096, 8.241, 24.841], [2.732, 6.477, 20.795], [3.096, 1.243, 24.835], [6.871, 8.216, 21.077], [8.343, 4.742, 24.839], [4.462, 4.742, 23.367], [4.133, 4.592, 17.721], [8.347, 8.242, 24.842], [8.296, 9.993, 22.885], [0.188, 4.908, 19.347], [5.576, 2.992, 23.082], [3.047, 6.492, 22.883], [5.905, 8.244, 24.893], [1.803, 7.546, 15.696], [0.323, 9.99, 23.08], [6.986, 4.57, 20.716], [4.464, 1.241, 23.364], [7.05, 9.991, 24.471], [5.575, 6.493, 23.079], [5.909, 3.314, 15.286], [4.715, 2.927, 19.612], [6.558, 2.525, 16.726], [4.139, 6.557, 19.405], [2.949, 2.637, 15.945], [9.39, 10.009, 19.283], [0.17, 8.196, 17.438], [5.397, 6.553, 15.437], [8.976, 3.703, 14.952], [3.72, 7.11, 15.615], [1.8, 10.304, 14.66], [5.346, 1.382, 17.415], [10.299, 7.322, 15.796], [2.601, 3.869, 17.163], [7.286, 5.505, 14.554], [7.885, 7.207, 13.248], [3.775, 8.518, 14.34], [3.299, 3.747, 13.71], [0.951, 4.674, 17.369], [2.152, 9.717, 16.957], [10.129, 1.41, 15.197], [7.991, 1.549, 16.401], [4.015, 9.911, 19.195], [8.784, 6.53, 16.271], [0.501, 1.005, 17.266], [3.955, 7.977, 17.144]]}, "structure_after_r2SCAN": {"cell_angstrom": [10.5, 10.5, 30.0], "elements": "Si O Si O Si O Si Si O O O Si O Si O O O Si O O O O Si O Si O O O O Si O O O O O O Si Si Si Si Si O O O O O Si O O O O O O O O O Si O O O Si Si O O O Si O Si O O Si Si O O Hf Hf O O Hf O Hf O O O O Hf Hf O Hf O Hf O O Hf O O O O O Hf O Hf O O O O Hf O O O O Hf O O Hf O O Hf Hf O O Hf O Hf Hf O Hf O O O Hf O O O Hf O O O O O O Hf Hf O O O W O O O O O O W O O W W Pr O O Pr O Pr Pr O O O O O", "tags": "01010000111111011111110110011001001011101000011110000010000101001101001012122112212112211222111221112121111122121111221112221212122122122212122211111111111111111111111111", "positions_angstrom": [[3.743, 9.258, 7.201], [5.233, 3.473, 10.791], [0.996, 9.025, 6.36], [3.365, 1.802, 10.867], [5.669, 6.847, 7.367], [3.729, 0.395, 7.415], [1.188, 6.043, 6.04], [9.689, 3.949, 5.809], [9.353, 9.314, 12.424], [1.728, 8.108, 12.913], [9.854, 3.994, 12.472], [8.731, 1.354, 9.248], [1.127, 8.308, 10.378], [1.776, 4.606, 10.67], [6.398, 7.084, 8.792], [10.154, 6.868, 11.899], [3.12, 5.171, 15.444], [10.335, 4.16, 14.068], [0.36, 4.625, 9.838], [9.077, 0.132, 10.245], [5.378, 4.991, 12.862], [1.981, 3.724, 11.979], [3.985, 4.706, 6.162], [9.026, 1.44, 12.584], [2.321, 0.604, 11.202], [5.349, 4.508, 5.236], [6.988, 3.467, 7.07], [8.812, 2.661, 10.255], [3.103, 10.251, 12.359], [10.188, 5.199, 8.475], [9.614, 4.097, 7.436], [0.785, 0.69, 11.806], [8.946, 6.193, 8.759], [3.477, 3.138, 6.4], [2.121, 6.113, 11.193], [4.702, 2.614, 8.482], [6.209, 4.439, 11.606], [8.813, 7.772, 12.123], [4.01, 2.966, 9.9], [4.295, 1.884, 7.097], [8.798, 2.932, 11.878], [2.595, 9.152, 6.052], [4.532, 5.652, 7.412], [8.241, 4.316, 5.104], [0.747, 9.041, 7.97], [2.897, 4.093, 9.591], [1.163, 7.318, 11.639], [8.058, 7.811, 10.673], [0.167, 5.716, 14.423], [8.18, 1.117, 6.065], [0.695, 7.567, 5.693], [9.844, 1.242, 8.075], [0.072, 10.287, 5.872], [0.232, 5.026, 5.223], [2.054, 0.076, 9.71], [2.716, 5.594, 5.637], [6.854, 4.629, 5.918], [5.634, 1.477, 6.285], [7.288, 1.22, 8.476], [7.345, 3.489, 12.336], [9.772, 1.103, 6.423], [9.718, 0.201, 11.722], [5.046, 8.304, 6.865], [3.22, 8.6, 8.594], [7.074, 5.372, 10.605], [7.65, 6.598, 9.696], [6.85, 6.189, 6.428], [1.788, 9.089, 9.176], [0.929, 5.877, 7.651], [10.278, 2.436, 5.625], [2.547, 9.314, 13.598], [7.044, 1.832, 6.98], [9.512, 0.899, 21.161], [3.103, 2.674, 22.818], [5.414, 0.69, 19.367], [1.854, 6.166, 24.404], [5.957, 4.42, 24.828], [6.685, 6.27, 19.112], [2.8, 9.66, 20.724], [0.707, 4.416, 24.831], [1.854, 2.668, 24.404], [4.262, 0.778, 21.153], [8.352, 2.667, 22.818], [7.088, 1.137, 20.446], [9.807, 2.686, 19.201], [9.766, 7.916, 23.3], [7.104, 2.668, 24.405], [1.684, 7.938, 21.024], [3.093, 2.652, 20.661], [0.71, 7.916, 24.825], [4.516, 7.92, 23.3], [5.631, 9.67, 23.015], [4.263, 4.471, 21.154], [5.469, 4.586, 19.34], [2.417, 2.607, 18.553], [0.709, 0.918, 24.827], [8.351, 6.171, 22.818], [9.437, 7.91, 21.134], [1.034, 3.122, 14.402], [5.491, 7.889, 19.557], [3.15, 4.421, 24.776], [8.072, 6.144, 20.667], [0.38, 6.164, 23.015], [6.921, 3.501, 17.914], [1.464, 6.267, 19.214], [4.234, 8.01, 21.174], [8.081, 9.681, 20.671], [9.45, 6.133, 19.201], [0.382, 2.668, 23.014], [3.101, 9.667, 22.817], [9.868, 8.61, 14.938], [9.767, 4.416, 23.301], [9.557, 4.455, 21.153], [1.77, 4.245, 20.63], [0.223, 0.781, 19.229], [1.455, 9.549, 19.141], [8.401, 0.922, 24.776], [1.853, 9.666, 24.402], [0.216, 7.88, 19.497], [1.762, 1.05, 20.609], [6.647, 9.546, 19.158], [9.767, 0.919, 23.3], [5.959, 0.918, 24.83], [7.103, 6.169, 24.403], [8.405, 2.692, 20.733], [3.151, 7.918, 24.775], [2.801, 6.159, 20.734], [3.151, 0.92, 24.77], [6.938, 7.898, 21.003], [8.398, 4.419, 24.773], [4.516, 4.419, 23.301], [4.25, 4.338, 17.626], [8.402, 7.919, 24.776], [8.351, 9.67, 22.819], [0.274, 4.59, 19.272], [5.63, 2.669, 23.016], [3.102, 6.169, 22.818], [5.96, 7.921, 24.827], [1.844, 7.4, 15.607], [0.378, 9.667, 23.014], [7.066, 4.25, 20.631], [4.519, 0.918, 23.299], [7.105, 9.668, 24.405], [5.63, 6.17, 23.013], [5.971, 3.121, 15.186], [4.8, 2.626, 19.536], [6.646, 2.306, 16.61], [4.211, 6.241, 19.356], [3.071, 2.442, 15.839], [9.441, 9.685, 19.224], [0.243, 7.929, 17.404], [5.433, 6.49, 15.244], [9.057, 3.591, 14.893], [3.76, 6.972, 15.546], [1.753, 10.236, 14.664], [5.477, 1.127, 17.322], [10.32, 7.157, 15.734], [2.697, 3.64, 17.083], [7.329, 5.338, 14.486], [7.92, 7.095, 13.235], [3.782, 8.54, 14.411], [3.428, 3.618, 13.678], [1.029, 4.421, 17.301], [2.167, 9.453, 16.907], [10.256, 1.286, 15.151], [8.099, 1.369, 16.259], [4.071, 9.634, 19.098], [8.789, 6.374, 16.169], [0.58, 0.755, 17.242], [3.995, 7.702, 17.135]]}, "notes_on_the_results": {"known_limit": "Where our DFT code holds a lanthanide's 4f shell in the core, it uses pslibrary's PAW files with an added f projector. That projector was set by agreement with VASP, so a repeat in VASP isn't wholly independent. "}, "run_times": ["melt and quench of 2 cells with the learned potential PET-MAD, 64 runs (170 atoms): 2,576 to 5,684 s each on 4 vCPUs (AMD EPYC, Intel Xeon).", "r²SCAN relaxation in our DFT code, 128 runs (170 atoms): 158 to 1,750 s each on 16 vCPUs (AMD EPYC, Intel Xeon).", "HSE06 single point in our DFT code, 4 runs (170 atoms): 580 to 999 s each on 16 vCPUs (AMD EPYC, Intel Xeon)."]}